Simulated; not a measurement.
{"formula": "CdAlAsSe", "space_group": "R3m", "property": "Bader charges", "method": {"name": "r²SCAN+rVV10, with Bader's analysis of the density", "program": "our DFT code", "known_error": "In our tests on over 100 crystals, our DFT code's and VASP's mean charges of an element differed by 0.01 e in the median, and by about 0.3 e at most, in perchlorates, where our DFT code's match a calculation with all the electrons."}, "notes": ["A Bader charge is not an oxidation state: in a salt it's usually smaller, and in an alloy it also counts how the atoms share the space.", "Our own script averages the atoms' charges, and gives any maximum of the density on a bond between two like atoms of a non-metal or metalloid to those atoms.", "The remaining notes are on the crystal's structure and ground state.", "The gap in r²SCAN+rVV10 is typically 20 to 30% too narrow, by our tests."], "structure": {"cell": {"a": 4.104, "c": 20.662}, "sites": [["Cd", "3a", 0, 0, 0], ["Al", "3a", 0, 0, 0.4935], ["As", "3a", 0, 0, 0.1254], ["Se", "3a", 0, 0, 0.6106]], "relaxed_in": "r²SCAN+rVV10", "starting_structure": "a calculated one, made by putting other elements into a structure from the Materials Project or the Crystallography Open Database and relaxing it with the learned potential PET-OMat"}, "values": {"mean_charges_e": {"Cd": 0.71, "Al": 2.1, "As": -1.74, "Se": -1.07}, "mean_basin_volumes_Å3": {"Cd": 21.8, "Al": 7.5, "As": 38.3, "Se": 32.8}}, "ground_state": {"method": "r²SCAN+rVV10", "program": "our DFT code", "energy_above_hull_meV_per_atom": 11, "magnetic_order": "none"}, "run_times": {"this_property": ["Our DFT code, r²SCAN+rVV10 single point with Bader charges (4 atoms, 400 k-points): 7 s on 4 vCPUs (AMD EPYC)."]}}